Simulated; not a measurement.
{"formula": "Ca2CoCuN", "space_group": "P4/mmm", "property": "magnetic ordering temperature, exchange couplings and magnons", "method": {"name": "r²SCAN linear response, with a classical Monte Carlo", "program": "The DFT code and UppASD 6.0.2"}, "notes": ["The spins are turned slightly, with all the electrons free to relax, and the energy is mapped on E = −Σ J e·e over pairs of unit vectors, so a positive J favours parallel spins.", "The Curie–Weiss temperature is much rougher than an ordering temperature, and can have the wrong sign where couplings compete.", "A coupling's neighbours are the number of such pairs that an atom of its first site has, on average.", "The remaining notes are on the crystal's structure and ground state.", "r²SCAN can give a metal moments that are too large, or that the real one lacks, and can choose the wrong order.", "r²SCAN puts the magnetic metals Cr, Fe and Co too low in energy beside many of their compounds, so this crystal's energy above the hull may be too high."], "caution": "Some of these results are doubtful; see the notes after them.", "values": {"neel_temperature_K": 308, "mean_field_temperature_K": 688, "curie_weiss_temperature_K": -612, "model_keeps_the_order": true, "magnon_bandwidth_meV": 317, "mean_spins_by_hirshfeld_partitioning_μB": {"Co": 1.22}, "chief_couplings": [{"pair": "Co–Co", "distance_Å": 3.53, "neighbours": 2, "spins": "opposed", "J_meV": -82.6}, {"pair": "Co–Co", "distance_Å": 4.98, "neighbours": 4, "spins": "parallel", "J_meV": 0.8}, {"pair": "Co–Co", "distance_Å": 6.1, "neighbours": 8, "spins": "opposed", "J_meV": -0.8}, {"pair": "Co–Co", "distance_Å": 7.04, "neighbours": 4, "spins": "parallel", "J_meV": 1.9}, {"pair": "Co–Co", "distance_Å": 7.04, "neighbours": 2, "spins": "parallel", "J_meV": -1.0}, {"pair": "Co–Co", "distance_Å": 7.87, "neighbours": 8, "spins": "opposed", "J_meV": 2.1}, {"pair": "Co–Co", "distance_Å": 9.96, "neighbours": 8, "spins": "parallel", "J_meV": 1.2}, {"pair": "Co–Co", "distance_Å": 9.96, "neighbours": 4, "spins": "parallel", "J_meV": -0.1}]}, "structure": {"cell": {"a": 4.977, "c": 3.526}, "sites": [["Ca", "2e", 0, 0.5, 0.5], ["Co", "1a", 0, 0, 0], ["Cu", "1c", 0.5, 0.5, 0], ["N", "1b", 0, 0, 0.5]], "relaxed_in": "r²SCAN", "starting_structure": "a calculated one from the Alexandria database"}, "ground_state": {"method": "r²SCAN", "program": "dft", "energy_above_hull_meV_per_atom": 138, "magnetic_order": "antiferromagnetic"}, "notes_on_the_results": {"notes": ["In this calculation it is a metal. The spins of Co are given the atoms' own moments, by Hirshfeld's partitioning, since the DFT code's figure for the moment that turns with each is much smaller, or of the other sign. The magnons depend on that choice, and are rough.", "All of one atom's couplings add up to: Co +178 meV. In such a sum each counts as positive where it favours this order. The model fades them out between 12 and 24 Å, and each sum is of the faded ones, though the chief couplings are given whole. In the model, parallel spins lie 168 meV per spin above this order, with the structure held.", "In the model this order is stable against every small turn, so no spiral, canting or other order lies lower.", "The magnons are from linear spin-wave theory without anisotropy, and long waves travel at 180 km/s in the fastest direction. The long waves' speed in the slowest direction couldn't be settled. But the long waves depend too much on distant couplings for that to be given as a value. The higher magnons would be broadened by the electrons' spin flips.", "The response is on a k-mesh of 500 points, with a smearing of 0.1 eV.", "A metal's distant couplings converge slowly. In our test on 142 metals of up to 16 atoms, by the force theorem, a k-mesh 1.5 times as fine, with the couplings faded out by 36 Å, changed the mean-field temperature by a median 1%. It changed those stiffnesses and magnon speeds that we would give as values by a median 3%, and one in ten by over 14%, and it reversed the order's stability against small turns in 9 of the metals."]}, "run_times": {"this_property": ["r²SCAN single point (10 atoms, 96 k-points, spin-polarised, light settings): 18 s on 4 vCPUs (Intel Xeon).", "r²SCAN single point with exchange couplings (10 atoms, 500 k-points, spin-polarised): 21 min on 8 vCPUs (Intel Xeon).", "UppASD, classical Heisenberg Monte Carlo temperature scan with the model's ground state and spin waves (2 spins and 672 couplings per cell, supercells of some thousands of spins): 4.4 min on 2 vCPUs (AMD EPYC).", "Together these used 2.9 vCPU-hours."]}}